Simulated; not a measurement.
{"step": "Al(CH2CHCH2)Cl* → AlCl* + CH2CHCH2*", "face": "IrAl(110)", "about": "Part of a network of reactions for the thermal atomic layer deposition of IrAl on itself. The slab was cut from the crystal at rev-vdW-DF2's lattice (a = 3.006 Å), and is 6.5 Å thick, with its lowest 50% of atoms held and Al and Ir outermost. In rev-vdW-DF2 it had the lowest surface energy, by only 1 to 3%, of 8 endings of 5 low-index faces that aren't polar, each in its smallest cell, at chemical potentials midway between those of the film's equilibria with its two neighbouring solids. In rev-vdW-DF2's tests of this slab with Cl, CO and an adatom, a finer k-mesh than the energies' moved an energy of adsorption by up to 0.04 eV (2.2%), a wider cell (where the site was the same) by 0.02 eV (1.0%), and more held layers by 0.08 eV (4.1%), where the percentages are of those energies' mean size.", "method": "Plane-wave PAW DFT in our DFT code. rev-vdW-DF2 made the structures and vibrations, from starts that learned potentials proposed, and r²SCAN+rVV10, optB88-vdW and RPBE are single points on those structures. optB88-vdW is close kin to rev-vdW-DF2, so their agreement shows little, and RPBE has no dispersion, so it binds large fragments too weakly. A star marks what is adsorbed. Each fragment is alone in its cell on a clean face, where a film that grows is crowded and rough. Energies are electronic, with no zero-point energy unless they say so. The slab is Al32Ir32, with its lowest 32 atoms held, in a cell of 1.02 nm² by 22.5 Å, with a dipole correction. Its k-mesh is 2×2 shifted for structures and 3×3 for energies, which are extrapolated from a Gaussian smearing of 0.2 eV. Each energy had a search for lower electronic states. rev-vdW-DF2's also tested for a magnet, and the other methods have spin only where it found one. Wavenumbers are with the slab held still, so by the reduced mass the stretch of a bond to one of its atoms is too low, by up to about half where that atom is much the lighter. Reactants and products are each at their lowest found, and apart, from runs that aren't among those timed here. Atoms count as bonded within 1.22 times the sum of their covalent radii plus 0.1 Å, and hollows of different stacking aren't told apart.", "search": "The learned potential PET-MAD began 32 scans, and refined the lowest, which it also tried at 24 other places. Another learned potential climbed from 32 copies of the lowest tops. DFT tried 3 of the lowest paths, and a lower one may exist. Moves between sites and conformers are taken to be faster than the step. One calculator jumped between all these structures, which is the likely cause of any warning on its trajectory's energy.", "known_errors": ["Against 15 barriers of small molecules on Ru, Rh, Ir and NiAl, derived from measurements (three are those of functionals that match molecular beams, one of them RPBE), the mean absolute error was 0.41 eV (46% of the mean size) in rev-vdW-DF2, 0.50 (55%) in r²SCAN+rVV10, 0.35 (39%) in optB88-vdW and 0.16 (18%) in RPBE. On average rev-vdW-DF2 put the 7 from the gas 0.56 eV (77%) too low, the 5 splittings on the surface 0.29 eV (31%) too low and the 3 recombinations 0.28 eV (22%) too high. In rev-vdW-DF2, 29 differences between them of over 0.2 eV (0.87 on average) were 58% off, and 86% had the right sign. So rev-vdW-DF2 missed our pass mark (0.2 eV and 25%, with differences under 50% off and 85% right in sign). RPBE met it. Trends between faces are barely tested. No measured case had a halogen, a precursor or a large ligand, or was on Mo or a silicide.", "In all 26 whole reactions that were checked against tabulated enthalpies (of metal halides, carbonyls and RuO₄), all four methods put the way from the gaseous precursor to the film too far uphill, by a mean 1.6 to 1.9 eV a molecule (47% to 57% of the mean size). Their spread doesn't show this error, and how it's shared among the steps is unknown.", "A random 162 steps were searched again on PET-MAD alone, about three times as hard and from another seed. In rev-vdW-DF2 its top was over 0.1 eV lower (about 14% of a typical barrier) in 24, and that much higher in 11. Only 10 of the lower ones were converged saddles that lead to the products, and those were at most 0.5 eV lower.", "As a test of the program alone, VASP made r²SCAN+rVV10 single points on the same structures for 1099 steps of smaller fragments without spin. Its barriers differed from our DFT code's by a mean 0.004 eV (0.6% of their mean size), and by at most 0.03."], "outcome": "The top is a saddle that was converged on DFT's forces, with a negative curvature along its mode. DFT relaxations from its two sides gave the structures before and after it. Those could stop at 0.05 eV/Å, so either may be a shelf and no true minimum.", "top_above_the_reactants_eV": {"rev-vdW-DF2": 0.32, "r²SCAN+rVV10": 0.3, "optB88-vdW": 0.36, "RPBE": 0.39, "range": "0.09 eV, 26% of their mean size (0.06 eV without RPBE)"}, "reaction_energy_eV": {"rev-vdW-DF2": -0.46, "r²SCAN+rVV10": -0.48, "optB88-vdW": -0.4, "RPBE": -0.51, "range": "0.11 eV, 24% of their mean size (0.08 eV without RPBE)", "signs": "agree"}, "rates": {"about": "By transition-state theory, at kT/h over the highest in free energy of the top and the two sides, with no tunnelling, diffusion or count of equivalent paths. Where two fragments meet, a constant is per site, and is to be multiplied by both coverages. The adsorbate's atoms vibrate harmonically on a rigid slab, with imaginary modes and those under 50 cm⁻¹ raised to that, which understates the entropy of what is loosely bound.", "°C": [200, 300, 400], "forward": {"rev-vdW-DF2_zero_point_change_to_the_top_eV": -0.02, "rev-vdW-DF2_prefactor_over_the_top_at_300_°C_per_s": "3.0e+12", "log10_rate_constant_per_s": {"rev-vdW-DF2": [9.2, 9.8, 10.2], "r²SCAN+rVV10": [9.4, 10.0, 10.4], "optB88-vdW": [8.9, 9.5, 10.0], "RPBE": [8.5, 9.2, 9.7], "range": [0.9, 0.8, 0.7], "range_without_RPBE": [0.5, 0.5, 0.4]}}, "backward": {"rev-vdW-DF2_zero_point_change_to_the_top_eV": -0.05, "rev-vdW-DF2_prefactor_over_the_top_at_300_°C_per_s": "2.1e+12", "log10_rate_constant_per_s": {"rev-vdW-DF2": [4.5, 5.9, 6.8], "r²SCAN+rVV10": [4.4, 5.8, 6.8], "optB88-vdW": [4.7, 6.1, 7.0], "RPBE": [3.2, 4.8, 6.0], "range": [1.5, 1.3, 1.0], "range_without_RPBE": [0.3, 0.3, 0.2]}}}, "in_rev-vdW-DF2": {"apart": {"Al(CH2CHCH2)Cl*": "Al to 2 Al and 2 Ir; C to 1 Ir (×2)", "AlCl*": "Al to 2 Al and 2 Ir", "CH2CHCH2*": "C to 1 Ir (×3)"}, "along_the_path": {"before": {"eV_against_the_top_on_the_structures_mesh": -0.32, "parting_Al1–C2_Å": 2.11, "bonded": "Al to 2 Al and 2 Ir; C to 1 Al; C to 1 Ir (×2)"}, "top": {"eV_against_the_top_on_the_structures_mesh": 0.0, "parting_Al1–C2_Å": 2.99, "bonded": "Al to 2 Al and 2 Ir; C to 1 Al; C to 1 Ir (×2)"}, "after": {"eV_against_the_top_on_the_structures_mesh": -0.75, "parting_Al1–C2_Å": 4.17, "bonded": "Al to 2 Al and 2 Ir; C to 1 Ir (×3)"}}, "at_the_top": {"bonds_to_the_slab_Å": {"Al1–Ir(s)": [2.45, 2.45], "Al1–Al(s)": [2.76, 2.87], "C2–Al(s)": [2.13], "C5–Ir(s)": [2.24], "C7–Ir(s)": [2.21]}, "own_bonds_Å": {"C2–C5": 1.49, "C5–C7": 1.43, "Al1–Cl10": 2.12}, "bader_charge_e": 0.47, "bader_charges_e": {"Al1": 1.95, "C2": -0.54, "C5": -0.1, "C7": -0.14, "Cl10": -0.81}, "work_function_eV": {"clean": 5.22, "with_it": 5.04}, "d_band_centre_of_the_bonded_atoms_when_clean_eV": -1.69, "largest_move_of_a_slab_atom_Å": 0.15, "wavenumbers_cm-1": "125i 55 64 120 158 169 201 207 297 373 434 476 537 563 796 886 922 961 964 1004 1146 1169 1320 1385 1426 2872 2948 2979 2989 3055", "structure_Å": "Al1 0.00 0.00 1.75; C2 2.45 -1.68 2.04; H3 3.54 -1.52 2.15; H4 1.97 -1.15 2.88; C5 2.12 -3.12 1.96; H6 1.10 -3.39 2.29; C7 3.10 -4.16 2.00; H8 4.12 -3.90 2.32; H9 2.78 -5.14 2.37; Cl10 -0.24 0.17 3.85; Al(s) 1.80 -1.23 0.06; Al(s) -1.81 1.23 -0.10; Ir(s) 0.85 1.23 -0.18; Ir(s) -0.86 -1.25 -0.17; Ir(s) 2.61 -3.79 -0.12"}}, "run_times": ["a search for a fragment's poses with the learned potential PET-MAD (74 atoms): 588 s on 16 vCPUs (Intel Xeon).", "a search for a step's saddles with the learned potential PET-MAD (74 atoms): 631 s on 16 vCPUs (AMD EPYC).", "rev-vdW-DF2 search for a saddle and its ends in our DFT code, with the learned potential PET-MAD choosing the steps, 2 runs (74 atoms): 411 to 425 s each on 16 vCPUs (AMD EPYC).", "rev-vdW-DF2 relaxation of a slab in our DFT code (64 atoms): 18 s on 16 vCPUs (AMD EPYC).", "rev-vdW-DF2 single point on a slab in our DFT code, with a search for lower electronic states, 3 runs (64 to 74 atoms): 18 to 295 s each on 16 vCPUs (AMD EPYC, Intel Xeon).", "r²SCAN+rVV10 single point on a slab in our DFT code, with a search for lower electronic states, 2 runs (64 to 74 atoms): 67 to 214 s each on 16 vCPUs (AMD EPYC, Intel Xeon).", "optB88-vdW single point on a slab in our DFT code, with a search for lower electronic states, 2 runs (64 to 74 atoms): 24 to 41 s each on 16 vCPUs (AMD EPYC).", "RPBE single point on a slab in our DFT code, with a search for lower electronic states, 2 runs (64 to 74 atoms): 18 to 94 s each on 16 vCPUs (AMD EPYC, Intel Xeon).", "searches for saddles and their ends with a learned potential, and not DFT (74 atoms): 7 s on one shared H100.", "rev-vdW-DF2 force constants of an adsorbate by finite differences in our DFT code, 2 runs (74 atoms): 261 to 269 s each on 16 vCPUs (AMD EPYC)."]}